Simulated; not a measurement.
{"formula": "Sn0.738Hf0.262O2", "space_group": "P4_2/mnm", "property": "random alloy", "of": {"alloy": "Sn1-xHfxO2", "x": 0.262}, "method": {"name": "r²SCAN on a special quasirandom cell of 126 atoms, at 0 K and without the entropy of mixing; the gap is HSE06's without spin–orbit coupling, self-consistent on one k-point, plus what a dense mesh adds in the end members, and with degenerate band edges averaged", "program": "The DFT code, and icet 4.0 for the arrangement", "known_error": "In our tests on 31 oxides and halides of Zn, Cd, Ga, In, Ge, Sn or Sb, HSE06's gap was nearly always narrower than the measured one, by 0.55 eV on average; in 15 alloys, mostly of tetrahedral semiconductors, its bowing was 0.2 eV off on average."}, "notes": ["The distances are means over each shared site's 6 nearest atoms."], "values": {"band_gap_eV": 3.61, "band_gap_with_spin_orbit_eV": 3.61, "gap_type": "direct", "valence_top_at": "Γ", "conduction_bottom_at": "Γ", "bowing_at_this_x_eV": -0.21, "end_members_gaps_in_this_structure_eV": {"SnO2": 2.84, "HfO2": 5.63}, "mixing_energy_meV_per_atom": 11.7, "interaction_parameter_eV_per_shared_site": 0.181, "formation_energy_eV_per_atom": -2.353, "density_g_per_cm3": 7.53, "volume_Å3_per_atom": 12.23, "volume_above_vegards_law_percent": 0.2, "mean_nearest_neighbour_distances_Å": {"Sn–O": 2.07, "Hf–O": 2.08}}, "structure": {"cell": {"a": 4.782, "c": 3.209}, "sites": [[{"Sn": 0.738, "Hf": 0.262}, "2a", 0, 0, 0], ["O", "4f", 0.3054, 0.3054, 0]], "relaxed_in": "r²SCAN", "starting_structure": "one between the relaxed SnO2 and HfO2, both begun in the structure of SnO2, which is a measured one from the Crystallography Open Database"}, "ground_state": {"method": "r²SCAN", "program": "dft", "energy_above_hull_meV_per_atom": 22}, "notes_on_the_results": {"notes": ["Among measured and predicted phases the hull is of SnO2 (P4_2/mnm) and HfO2 (P2_1/c), and lies 10 meV per atom below the end members in this structure, from which the mixing energy is taken.", "The structure is the supercell's average, in SnO2's symmetry, and the atoms lie up to 0.04 Å from its sites. A learned potential took the relaxation's first steps, and DFT finished it.", "The formation energy is relative to grey Sn, hcp Hf and O₂ molecules."]}, "run_times": {"this_property": ["r²SCAN single point, 4 runs (6 atoms): from 4 s (72 k-points) to 11 s (168 k-points) on 4 vCPUs, summing to 29 s.", "r²SCAN relaxation (6 atoms, 175 k-points, 5 steps): 5 s on 4 vCPUs (Intel Xeon).", "r²SCAN single point with band energies, 2 runs (6 atoms, 175 k-points): 4 s (bands at 3 k-points) and 9 s (bands at 93 k-points) on 4 vCPUs (Intel Xeon).", "r²SCAN+SOC single point with band energies (6 atoms, 72 k-points, bands at 9 k-points): 6 s on 4 vCPUs (Intel Xeon).", "The learned potential PET-MAD, first guess at the structure, which DFT may not use (6 atoms): 11 s on 4 vCPUs (AMD EPYC).", "r²SCAN single point, 4 runs (6 atoms): from 7 s (175 k-points, spin-polarised) to 9 s (90 k-points, spin-polarised) on 4 vCPUs (AMD EPYC), summing to 30 s.", "r²SCAN relaxation, 3 runs (6 atoms): from 5 s (72 k-points, 2 steps) to 8 s (54 k-points, 7 steps) on 4 vCPUs (AMD EPYC), summing to 21 s.", "r²SCAN relaxation (126 atoms, 2×2×2 k-mesh, 5 steps): 1.7 min on 16 vCPUs (AMD EPYC).", "r²SCAN single point with band energies, 4 runs (6 atoms): from 4 s (21 k-points, bands at 5 k-points) to 6 s (175 k-points, bands at 93 k-points) on 4 vCPUs (AMD EPYC), summing to 20 s.", "r²SCAN single point with band energies (126 atoms, 1 k-point, bands at 1 k-point): 23 s on 16 vCPUs (AMD EPYC).", "The learned potential PET-MAD, relaxations of the shaken end members, with the choice of their supercell (126 atoms): 70 s on 4 vCPUs (AMD EPYC).", "HSE06 single point with band energies, 4 runs (6 atoms, bands at 5 k-points): from 8 s (175 k-points) to 9 s (21 k-points) on 16 vCPUs (AMD EPYC), summing to 35 s.", "icet and the learned potential PET-MAD, search for a special quasirandom structure, and its relaxation to start DFT from (126 atoms): 60 s on 4 vCPUs (AMD EPYC).", "r²SCAN+SOC single point with band energies, 2 runs (6 atoms, 21 k-points, bands at 5 k-points): 6 to 8 s each on 4 vCPUs (AMD EPYC).", "HSE06 single point with unfolded bands (126 atoms, 1 k-point, bands at 1 k-point): 25 min on 16 vCPUs (AMD EPYC).", "Together these used 7.6 vCPU-hours.", "Of these, the runs added for a random alloy's supercell (methods run: r²SCAN, a learned potential, HSE06, r²SCAN+SOC) used 7.6 vCPU-hours.", "A calculation may also rest on runs that weren't added for it.", "Its runs, timed or not, include those on its pure end members."]}}